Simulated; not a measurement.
{"formula": "CuCo4InSe8", "space_group": "F-43m", "property": "phonon spectrum", "method": {"name": "harmonic phonons by finite displacements in r²SCAN", "program": "The DFT code for the forces and phonopy 4.13 for the interpolation, with our own scripts for the force constants and sums", "known_error": "In our tests of r²SCAN on insulators without moments, the highest optical frequency at Γ, without any longitudinal shift, was typically 1.3% from the measured one (91 crystals) and the entropy at 298 K 1.2% (62), with nine in ten within about 6 and 4%, but one soft polar mode was 30% too low."}, "notes": ["The force constants are from frozen waves at 3 distinct wavevectors, on a superlattice that is at least 14 Å across.", "The LO–TO splitting is from Born charges and ε∞ found by perturbation theory with r²SCAN.", "The optical frequencies at Γ are without the shift of the longitudinal modes.", "The sums over the modes are given whether or not the crystal survives to each temperature, and leave out anharmonicity and thermal expansion.", "An instability between the calculated wavevectors could be missed, as could a weak one to a uniform strain.", "The Debye temperature is that of a Debye spectrum with the same mean frequency, and can lie far from the usual one, which rests on the sound waves.", "The dispersion's lines are in the reciprocal axes of the conventional cell, and run from Γ up to the wave that doubles the primitive cell. A point with * is interpolated, which is least sure for the lowest branches, and can make a real mode imaginary. At ζ = 0 the longitudinal modes have their shift for that direction.", "The remaining notes are on the crystal's structure and ground state.", "r²SCAN puts Cu's and Ag's filled d levels too high, so such a compound's gap is typically 0.6 to 1.1 eV too narrow, and can close."], "structure": {"cell": {"a": 10.216}, "sites": [["Cu", "4a", 0, 0, 0], ["Co", "16e", 0.6277, 0.6277, 0.6277], ["In", "4c", 0.25, 0.25, 0.25], ["Se", "16e", 0.3935, 0.3935, 0.3935], ["Se", "16e", 0.8612, 0.8612, 0.8612]], "relaxed_in": "r²SCAN", "starting_structure": "a calculated one, made by putting other elements into a structure from the Materials Project or the Crystallography Open Database and relaxing it with the learned potential PET-OMat"}, "values": {"has_imaginary_modes": false, "highest_frequency_cm-1": 294, "optical_frequencies_at_gamma_cm-1": [93, 93, 93, 109, 109, 109, 111, 111, 111, 150, 150, 150, 166, 166, 175, 175, 175, 187, 187, 201, 201, 201, 224, 247, 247, 247, 259, 259, 265, 265, 265, 265, 285, 285, 285, 289, 293, 293, 293], "highest_longitudinal_frequency_at_gamma_cm-1": 294, "frequencies_at_zone_boundary_cm-1": {"L": [53, 53, 79, 79, 101, 105, 105, 108, 109, 126, 136, 136, 141, 148, 148, 162, 165, 165, 175, 175, 183, 183, 191, 196, 196, 218, 227, 242, 242, 257, 258, 258, 265, 265, 266, 275, 275, 283, 288, 288, 292, 294], "X": [71, 71, 84, 84, 103, 103, 108, 114, 129, 133, 133, 136, 139, 142, 142, 142, 169, 172, 173, 180, 181, 181, 194, 194, 195, 214, 223, 242, 242, 257, 259, 259, 259, 260, 270, 271, 280, 280, 283, 283, 286, 289]}, "dispersion_cm-1": {"(ζ, 0, 0)": {"ζ = 0": [0, 0, 0, 93, 93, 93, 109, 109, 110, 111, 111, 111, 150, 150, 150, 166, 166, 175, 175, 175, 187, 187, 201, 201, 201, 224, 247, 247, 248, 259, 259, 265, 265, 265, 265, 285, 285, 286, 289, 293, 293, 294], "ζ = 1/2*": [43, 43, 72, 91, 91, 99, 107, 107, 113, 117, 117, 122, 149, 153, 153, 164, 168, 171, 175, 175, 180, 190, 192, 197, 197, 220, 234, 245, 245, 257, 258, 262, 262, 263, 270, 279, 282, 282, 288, 290, 290, 292], "ζ = 1": [71, 71, 84, 84, 103, 103, 108, 114, 129, 133, 133, 136, 139, 142, 142, 142, 169, 172, 173, 180, 181, 181, 194, 194, 195, 214, 223, 242, 242, 257, 259, 259, 259, 260, 270, 271, 280, 280, 283, 283, 286, 289]}, "(ζ, ζ, 0)": {"ζ = 0": [0, 0, 0, 93, 93, 93, 109, 109, 110, 111, 111, 111, 150, 150, 150, 166, 166, 175, 175, 175, 187, 187, 201, 201, 201, 224, 247, 247, 248, 259, 259, 265, 265, 265, 265, 285, 285, 286, 289, 293, 293, 294], "ζ = 1/2*": [52, 62, 80, 86, 101, 103, 104, 111, 114, 116, 118, 136, 141, 155, 160, 161, 165, 167, 172, 175, 177, 187, 190, 195, 198, 218, 228, 242, 244, 256, 256, 260, 263, 264, 268, 275, 279, 283, 287, 287, 289, 292], "ζ = 1": [71, 71, 84, 84, 103, 103, 108, 114, 129, 133, 133, 136, 139, 142, 142, 142, 169, 172, 173, 180, 181, 181, 194, 194, 195, 214, 223, 242, 242, 257, 259, 259, 259, 260, 270, 271, 280, 280, 283, 283, 286, 289]}, "(ζ, ζ, ζ)": {"ζ = 0": [0, 0, 0, 93, 93, 93, 109, 109, 110, 111, 111, 111, 150, 150, 150, 166, 166, 175, 175, 175, 187, 187, 201, 201, 201, 224, 247, 247, 248, 259, 259, 265, 265, 265, 265, 285, 285, 286, 289, 293, 293, 294], "ζ = 1/4*": [33, 33, 68, 88, 88, 102, 106, 107, 107, 113, 122, 122, 151, 151, 156, 166, 166, 168, 173, 173, 186, 186, 195, 198, 198, 221, 237, 245, 245, 258, 258, 261, 264, 264, 268, 281, 281, 283, 290, 291, 291, 294], "ζ = 1/2": [53, 53, 79, 79, 101, 105, 105, 108, 109, 126, 136, 136, 141, 148, 148, 162, 165, 165, 175, 175, 183, 183, 191, 196, 196, 218, 227, 242, 242, 257, 258, 258, 265, 265, 266, 275, 275, 283, 288, 288, 292, 294]}}, "density_of_states": {"bin_width_cm-1": 20, "percent_of_modes": [0, 1, 2, 3, 5, 12, 6, 7, 12, 11, 2, 3, 12, 12, 12]}, "mean_frequency_cm-1": 188, "mean_frequency_by_element_cm-1": {"Cu": 115, "Co": 240, "In": 138, "Se": 178}, "debye_temperature_of_the_mean_frequency_K": 361, "widest_gap_cm-1": 13, "branch_groups": [{"branches": 25, "range_cm-1": [0, 201], "kinetic_energy_percent": {"Se": 69, "Cu": 12}}, {"branches": 4, "range_cm-1": [214, 248], "kinetic_energy_percent": {"Se": 72, "Co": 17, "In": 11}}, {"branches": 13, "range_cm-1": [255, 294], "kinetic_energy_percent": {"Co": 68, "Se": 30}}], "zero_point_energy_meV_per_atom": 35.0, "vibrational_free_energy_meV_per_atom": {"50 K": 35, "100 K": 32, "200 K": 15, "298 K": -11, "600 K": -136, "1000 K": -360}, "vibrational_entropy_J_per_K_mol_atoms": {"50 K": 2.4, "100 K": 9.1, "200 K": 21.7, "298 K": 30.5, "600 K": 47.3, "1000 K": 59.8}, "isochoric_heat_capacity_J_per_K_mol_atoms": {"50 K": 5.5, "100 K": 14.2, "200 K": 21.1, "298 K": 23.1, "600 K": 24.5, "1000 K": 24.8}, "isochoric_specific_heat_at_298_K_J_per_g_K": 0.309, "mean_on_site_force_constant_N_per_m": {"Cu": 54, "Co": 214, "In": 163, "Se": 165}, "rms_displacement_along_one_axis_at_298_K_Å": {"Cu": 0.106, "Co": 0.07, "In": 0.084, "Se": 0.076}, "rms_displacement_along_one_axis_at_0_K_Å": {"Cu": 0.05, "Co": 0.038, "In": 0.037, "Se": 0.038}}, "ground_state": {"method": "r²SCAN", "program": "dft", "energy_above_hull_meV_per_atom": 29, "magnetic_order": "none"}, "notes_on_the_results": {"notes": ["The zone's boundary is listed only where a wave doubles the cell. The softest mode there has 60% of its kinetic energy on Se, 20% on Co and 17% on In, and moves the atoms mostly across the wavevector. In moves furthest."]}, "run_times": {"this_property": ["r²SCAN single point (14 atoms, 6×6×6 k-mesh): 59 s on 4 vCPUs (Intel Xeon).", "r²SCAN single point, 24 runs: from 19 s (14 atoms, 6×6×6 k-mesh) to 3.6 min (28 atoms, 108 k-points) on 16 vCPUs, summing to 46 min.", "r²SCAN DFPT permittivity and Born charges with their ground state (14 atoms, 5×5×5 k-mesh, further k-points of its own for the field's response): 77 s on 4 vCPUs (Intel Xeon 6975P-C).", "phonopy, phonon spectrum and thermal properties from given force constants (14 atoms): 2 s on 4 vCPUs (AMD EPYC).", "phonopy, phonon density of states from given force constants (14 atoms): 2 s on 4 vCPUs (AMD EPYC).", "phonopy, phonon dispersion from given force constants (14 atoms): 2 s on 4 vCPUs (AMD EPYC).", "Together these used 12 vCPU-hours."]}}